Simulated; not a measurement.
{"formula": "TlGd(SeO4)2", "space_group": "P-3m1", "property": "magnetocrystalline anisotropy and orbital moments", "method": {"name": "r²SCAN with spin–orbit coupling, in the projected form, by second variation, and then self-consistently", "program": "dft", "known_error": "On insulators of Gd and Eu in our tests, the results that passed our checks missed the measured anisotropy by up to 0.4 meV for each such atom. r²SCAN has no unique form for spins that can tilt. On 60 random magnets with small cells, in the DFT code but with older PAW data and coarser k-meshes, the spin–orbit part in its multicollinear form, which we trust less, differed from the projected form's by a median of 21%, and had the other sign for 6."}, "notes": ["These values belong to the calculated collinear order, which may well not be the real one, and another order would have others.", "A half-filled f shell has next to no orbital moment, so its own anisotropy is small. In our tests on gadolinium and on compounds of it and of europium, the results that passed our checks missed the measured anisotropy by up to 0.4 meV for each such atom in insulators, in r²SCAN, and by up to 1.8 in metals, in PBEsol.", "The anisotropy is for 0 K, and includes the dipolar energy. We haven't tested the orbital moments against measurements.", "The remaining notes are on the crystal's structure and ground state.", "The gap in r²SCAN is typically 20 to 30% too narrow, by our tests.", "r²SCAN can choose the wrong magnetic order, or give one to a crystal that really has none."], "caution": "Some of these results are doubtful; see the notes after them.", "values": {"anisotropy_constant_MJ_per_m3": -0.071, "anisotropy_energy_meV_per_magnetic_atom": -0.099, "easy_plane_at_right_angles_to": "c", "direction_is_clear_of_the_known_error": false, "spin_magnetisation_T": 0.36, "orbital_moments_μB": {"spins along c": {"Gd": 0.016}, "spins along a": {"Gd": 0.016}}}, "structure": {"cell": {"a": 5.717, "c": 7.927}, "sites": [["Tl", "1a", 0, 0, 0], ["Gd", "1b", 0, 0, 0.5], ["Se", "2d", "1/3", "2/3", 0.2448], ["O", "2d", "1/3", "2/3", 0.0415], ["O", "6i", 0.178, 0.822, 0.3204]], "relaxed_in": "r²SCAN", "starting_structure": "a calculated one from the Open Quantum Materials Database"}, "ground_state": {"method": "r²SCAN", "program": "dft", "energy_above_hull_meV_per_atom": 3, "magnetic_order": "ferromagnetic", "kind_of_order_is_decided_in_this_method": false}, "notes_on_the_results": {"notes": ["Spin–orbit coupling is added to the collinear state by second variation, and then self-consistently. In r²SCAN the spin moments within atomic spheres are Gd 6.85 μB. Without spin–orbit coupling, and on a rough k-mesh, the gap is about 4.8 eV. With the coupling, the narrowest in the self-consistent runs is 4.62 eV.", "The spins come out lying in the plane at right angles to c. Along c they cost 0.099 meV per magnetic atom more, so K = −0.071 MJ/m³. K is less than semilocal functionals can miss by for half-filled f shells, so which direction is easier isn't settled.", "In meV per magnetic atom, the energy along a less that along c is made of −0.059 from spin–orbit coupling in second variation, +0.000 from making it self-consistent and −0.041 from the dipolar fields between the atoms (without a sample's shape). Half the change in each element's spin–orbit energy is Tl −0.001, Gd −0.046, Se −0.007, O −0.006. That splits what two elements cause together equally between them, and would add up to the first part if second order were exact.", "Orbital moments are means over a site's atoms, projected on orthogonalised (Löwdin) atomic orbitals, in second variation, and positive where parallel to the atom's spin.", "The anisotropy field 2|K|/M would be 0.49 T, but no field, magnetic hardness or energy product is given as a value, since K's sign isn't settled.", "The dipolar part is summed over the spin density of the run without spin–orbit coupling. It leaves out each atom's field on itself, taking an atom to be all the points that lie nearest to it. With touching spheres as the atoms, it would be −0.043 meV per magnetic atom, in place of −0.041.", "In its projected form, r²SCAN sees the spin density only along the direction that is being tested, so a tilt of the spins away from that direction has no exchange field.", "The finest k-mesh has 384 points, with a smearing of 0.05 eV. The directions are compared by their free energies at that smearing. The PAW data and the cutoff, of 594 eV, are the defaults of the DFT code.", "The remaining notes are on the crystal's structure and ground state.", "The magnetic order is undecided, since the lowest states are too close to rank with confidence.", "The gap depends on the order: in r²SCAN and on the same k-points, another state, with opposed spins and no net moment, has a gap that is 0.10 eV wider."]}, "run_times": {"this_property": ["r²SCAN single point (12 atoms, 48 k-points, spin-polarised): 9 s on 8 vCPUs (Intel Xeon).", "NumPy and SciPy, dipolar sum over the spin density: 8 s on 8 vCPUs (Intel Xeon).", "r²SCAN single point with force-theorem magnetic anisotropy, continued from the converged state (12 atoms, 48 k-points, 384-point k-mesh for the non-self-consistent bands, spin-polarised): 55 s on 8 vCPUs (Intel Xeon).", "r²SCAN+SOC single point, 2 runs (12 atoms, 384 k-points, non-collinear): 53 s to 2.1 min each on 8 vCPUs (Intel Xeon).", "Together these used 33 vCPU-minutes."]}}